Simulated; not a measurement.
{"formula": "SrBi2Nb2O9", "space_group": "Cmc2_1", "property": "point defect", "of": {"defect": "N on O's site", "site": ["O", "8b", 0.0847, 0.4754, 0.1987]}, "method": {"name": "HSE06 supercell at one k-point, with the atoms held where r²SCAN left them after a search in PBEsol, and corrected for its size", "program": "VASP 6.6.1, with our DFT code for the band gap and the permittivities, and pydefect 0.10.1 for the correction"}, "notes": ["In such a compound of Bi and Nb, HSE06's gap may be too wide as well as too narrow, and the levels' depths err with it."], "caution": "Some of these results are doubtful; see the notes after them.", "values": {"host_band_gap_eV": 3.64, "stable_charges": [3, 2, -1], "further_charges_may_be_stable": true, "transition_levels": [{"charges": "+3/+2", "above_valence_band_eV": 1.29, "below_conduction_band_eV": 2.35}, {"charges": "+2/-1", "above_valence_band_eV": 1.43, "below_conduction_band_eV": 2.2}]}, "structure": {"cell": {"a": 24.981, "b": 5.573, "c": 5.591}, "sites": [["Sr", "4a", 0, 0.25, 0], ["Bi", "8b", 0.1998, 0.2188, 0.078], ["Nb", "8b", 0.0835, 0.2504, 0.4966], ["O", "4a", 0, 0.297, 0.4636], ["O", "8b", 0.0675, 0.0188, 0.7378], ["O", "8b", 0.0847, 0.4754, 0.1987], ["O", "8b", 0.1567, 0.1833, 0.4613], ["O", "8b", 0.2501, 0.479, 0.2829]], "relaxed_in": "r²SCAN", "starting_structure": "a calculated one from the Materials Project"}, "ground_state": {"method": "r²SCAN", "program": "our DFT code", "energy_above_hull_meV_per_atom": 0, "magnetic_order": "none"}, "notes_on_the_results": {"notes": ["Charges from +3 to −1 were calculated, in a supercell of 112 atoms whose images lie 11.2 Å apart. There, at one mean-value k-point, away from Γ, VASP relaxed 22 defect structures with PBEsol, and then, with r²SCAN, the best at each charge that the defect held. A relaxation stops, often at its first step in the second functional, once it is predicted to gain under 4 meV more in the first or 8 meV in the second, and that gain is counted. One that runs out of steps may have up to 50 meV left. The size correction (after Kumagai and Oba) uses a static permittivity of 49 to 185 by axis. Of three sites it is on the one that is lowest at a charge of −1, by 0.05 and 0.39 eV in PBEsol. Its other charges were started only there, and on another site its levels may differ. Of the five sites that O has, only three were calculated.", "VASP then ran HSE06 on five of the defect's structures and on the perfect cell, with the atoms held. Those are the states that were stable in r²SCAN or might become so, and the hybrid hasn't tested any other charge. The valence-band top is the perfect cell's highest level, moved by r²SCAN's step from its k-point to the true top, and the gap of 3.6 eV is HSE06's by our DFT code. These values leave out spin–orbit coupling, which widens the ground state's gap by 0.02 eV.", "As the Fermi level rises through the gap, the defect's charge goes from +3 to +2, then −1. (+3/+2) lies 1.29 eV above the valence-band top and 2.35 eV below the conduction-band bottom. (+2/−1) lies 1.43 eV above the valence-band top and 2.20 eV below the conduction-band bottom. It takes more than one electron at once (negative U), and there the charge +1 lies 0.38 eV higher and 0 lies 0.26 eV higher.", "Counting from the valence-band top, the study from r²SCAN's energies, in the same gap, has (+3/−1) at 1.36 eV.", "At a charge of −1, it has 2 Nb at 1.89 to 1.98 Å, where O had 2 Nb at 1.90 to 2.08 Å. At a charge of +2, with one unpaired electron and 80% of the atoms' spin on one N and one O, it has 1 O at 1.34 Å and 1 Nb at 2.15 Å, where O had 2 Nb at 1.90 to 2.08 Å (of which 1 Nb is now 2.15 Å away), and one O atom has moved 1.7 Å towards the defect's site. At a charge of +3, with two unpaired electrons and 83% of the atoms' spin on one N and one O, it has 1 O at 1.28 Å, where O had 2 Nb at 1.90 to 2.08 Å (of which 2 Nb are now 2.30 to 3.05 Å away), and lies 1.1 Å off the site.", "At a charge of +3, HSE06 leaves a force of 0.9 eV/Å, net of any in the perfect cell, on an atom, so that state might gain up to some tenths of an eV by relaxing.", "No charge more positive than +3 was calculated, though it may reach one, so a level may be missing. Each charge's spin was chosen at a k-point that splits degenerate levels, and in PBEsol unless another came close there, so a higher one may be the true one. Only the nearest neighbours are listed, so longer bonds may be left out.", "The remaining notes are on the crystal's structure and ground state.", "Without spin–orbit coupling, a wide gap in r²SCAN of an oxide of Bi is typically within about 10% of the measured edge of absorption."], "on_the_method": {"known_error": "Only two deep acceptors' levels were checked, which were 0.06 and 0.13 eV deeper than measured."}}, "run_times": {"this_property": ["Our DFT code, r²SCAN single point (28 atoms, 36 k-points): 16 s on 4 vCPUs (Intel Xeon 6975P-C).", "Our DFT code, HSE06 single point (28 atoms, 36 k-points): 2.2 min on 16 vCPUs (AMD EPYC).", "Our DFT code, HSE06 single point with band energies (28 atoms, 36 k-points, bands at 1 k-point): 3.3 min on 16 vCPUs (AMD EPYC).", "Our DFT code, r²SCAN single point with band energies (28 atoms, 72 k-points, bands at 4 k-points): 15 s on 16 vCPUs (AMD EPYC).", "Our DFT code, r²SCAN DFPT Γ-point phonons, permittivity and Born charges with their ground state (28 atoms, 48 k-points, further k-points of its own for the field's response): 3.0 min on 16 vCPUs (AMD EPYC).", "pydefect, finite-size charge corrections, 29 runs: 2 to 4 s each on 4 vCPUs (AMD EPYC), summing to 77 s.", "Its runs, timed or not, include those on the perfect crystal, and the semilocal search for the defect's structures."]}}